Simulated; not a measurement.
{"film": "amorphous In–Al oxide (In:Al = 2:1)", "defect": "one added H", "series": "Added H atoms in amorphous In–Al oxide (In:Al = 2:1), from site to site", "method": "Plane-wave PAW DFT in our DFT code, at the one k-point (¼, ¼, ¼) and at the film's own fixed lattice. r²SCAN found the structures, with the middle of a smooth cutoff at 330 eV in the searches and then at 540 eV. HSE06, DD-PBE0 and HISS are single points at those structures, at 510 eV. DD-PBE0 has 1/ε∞ = 0.284 of exact exchange, by the film's calculated ε∞, and HISS is a double range-separated hybrid. An even number of electrons was relaxed without spin, and then tested for a lower magnetic state in r²SCAN, but in the hybrids only at saddles with a narrow gap. \"HSE06, relaxed\" is no single point, but has each structure converged again in HSE06. At each charge DFT relaxed starting structures about the site, and for a full shell that stayed there a learned potential proposed more. The lowest form at the site was taken, which needn't be the lowest in the cell. Where hops were searched, it then settled, step by step, into any lower minimum that it reaches with its electrons kept, either over less than 0.2 eV or, if that minimum is no hop away, by a way no higher than its lowest hop. Values are for the settled form unless they say otherwise. H was searched throughout one sphere, of radius 3.5 Å about an O, so its forms lie at different places. At +1 it's a hydroxyl. At −1 it was searched as H⁻ on metal, and separately as a hydroxyl beside two electrons that metals trap within 4.2 Å of the H, and a level takes the lower of those in each method unless it says otherwise. That second search mostly began by drawing two metals together as the O between them made way, or by making room for a lone pair on any Sn, Sb or Ge. It had no learned potential, hops or settling, so how fast its form arises is unknown, and charge 0 wasn't started from it. A formation energy has the Fermi level at the conduction edge, counts O from ½O₂ and H from ½H₂ at rest, and has Kumagai and Oba's correction for a charge's images. A level (q/q′) is the Fermi level at which those charges tie. Levels are counted from the same method's conduction edge in the perfect cell, with its atoms at rest, so a negative one is in the gap and a positive one in the band. That edge is at Γ, from a 2×2×2 mesh. Electrons that spread over more than a quarter of the atoms are the band's, and give no value. Atoms' shares and charges, lengths and harmonic wavenumbers are r²SCAN's. A free energy adds the ideal gas and three modes for each atom that comes or goes, and no other change in the film's vibrations or edges. To see whether the glass itself had relaxed, each full shell's form was undone, with any missing O put back in the best of up to 25 holes. A form one hop away wasn't, and may include such a gain. It's the end of one of the lowest few hops, and others may end lower. A metal counts as bonded to O and to H within 2.65 and 2.45 Å for In and 2.35 and 2.2 Å for Al. A bond to O is broken or made if it passes that by 0.15 Å on both sides. Coordinates are in Å from the O, the vacant site, the H or the middle of two H.", "film's_making": "The film is modelled by 6 cubic and periodic cells of 150 atoms, with no surface and no hydrogen of their own. They're fully oxidised (In at +3, Al at +3), so no cation dopes them, and they have no carriers. A learned potential cooled each from a melt, at 30 K/ps from 1,900 to 700 K, at no pressure. Its cations began mixed at random, and cells so small can't show whether they would separate. r²SCAN relaxed the cells to zero pressure, though a cube keeps a shear stress, mostly of 1 to 2 GPa, and aged them: it put a vacancy (neutral, and +2) or a proton at each O, or a hydride beside each metal atom, relaxed, undid that and relaxed again, and kept forms that were over 0.04 eV lower with no O–O or metal–metal bond. A wider search can still find lower ones. A sputtered or ALD film isn't made so, and its structure may differ.", "known_errors": "A random sample of defects was repeated, across some tens of amorphous oxides of In or Sn with various other cations. At the same structures, 34 r²SCAN levels differed in VASP by 0.03 eV, and 70 formation energies by 0.05 (root mean squares; 2 and 4% of the gap). From each method's conduction edge, 136 levels lay on average 0.53 eV higher in r²SCAN than in the RPA with G₀W₀'s edge, and 0.38 higher in HSE06 (20 and 14% of G₀W₀'s gap). DD-PBE0's and HISS's differed from the RPA's by 2 and 4% of it (root mean squares), though their gaps are 19 and 23% wider. None of those was a one-electron level, or that of a hydroxyl's own search. At 16 sites in ten oxides with other cations than In, Ga and Zn, about 50% more starts were added to r²SCAN's search for a hydroxyl at −1. Fourteen kept their energy within 0.05 eV. One came out 0.09 eV higher, and one 0.74 lower, which lowers its level by about a third of r²SCAN's gap. The following tests are of the same methods in amorphous In–Ga–Zn oxides. At 34 sites r²SCAN's search was repeated with twice the effort and another seed. Of their 60 forms, 49 kept their energy within 0.05 eV. Seven came out lower, by up to 0.4 eV (about 30% of r²SCAN's gap), and four higher, by up to 0.75. Forms in five compositions were relaxed again in cells eight times as large, in r²SCAN at the lower cutoff and with no new search. Some bare vacancies then gave their electrons to the band, and fell by 0.4 to 1.5 eV (30% of r²SCAN's gap or more), so the small cell can hold forms that a film wouldn't. They were all three neutral ones whose filled level lay within 0.3 eV of the conduction edge, three of 13 from there to 0.7, and seven of nine at +1 within 0.6, but none of 13 deeper forms. With electrons kept at the defect, 39 levels moved by 0.05 eV (root mean square; 4% of that gap), and 81 formation energies by 0.06, but 20 others, in which more than five atoms move over 0.5 Å, by 0.18 (15%). Those tests were made before the hydroxyl was searched at −1. With about twice the starts its energy stayed within 0.05 eV at 17 of 24 sites, fell at six, by up to 0.3 eV (about 25% of r²SCAN's gap), and rose at one, by 0.4. A site then also starts from the whole cell's other minima, which lowered about one in eight, by a median of 0.3 eV and up to 1.2. Others may be missed by as much. In cells eight times as large, 20 forms with two electrons trapped beside one H were relaxed again too. Five of the nine whose filled level lay over r²SCAN's conduction edge or within 0.3 eV of it gave them to the band, but none of 11 deeper ones. With their electrons kept, their levels moved by 0.05 eV (root mean square; 3% of r²SCAN's gap). With the hydroxyl, 13 r²SCAN levels differed in VASP by 0.02 eV (2% of the gap), and 11 lay on average 0.57 eV over the RPA's, HSE06's 0.36 over, DD-PBE0's 0.04 under and HISS's 0.06 over (19, 12, 1 and 2% of G₀W₀'s gap). The correction for images puts its whole charge at the H, which by a model of two point charges lowers its level by about 0.02 eV.", "lab_check": "Nothing that this method gives for defects in this film has been checked against measurements. Against six measured amorphous oxides with Sn or Mg, HSE06's gaps were on average 31% too narrow, and HISS's and DD-PBE0's 12 and 15% off (root mean squares). What follows is of the same method in oxides of In, Ga and Zn alone. We found no measured thermodynamic level or formation energy of this defect in an amorphous film, so those and their trends with composition are unchecked. r²SCAN and HSE06 make H a shallow donor in crystalline ZnO, In₂O₃ and β-Ga₂O₃, as H or muonium is observed to be, while DD-PBE0 and HISS put its (+1/−1) level 0.3 eV under β-Ga₂O₃'s conduction edge. In dense amorphous InGaZnO₄ each method makes the lowest H⁺ stabler than the lowest H⁻ up to the conduction edge, in all eight cells, and in HSE06 no neutral atom was stable at any of 58 sites, as measured carriers and muons imply. A hydroxyl beside two trapped electrons, which was searched after that check, is stabler than the cell's lowest H⁺ at the edge in one of them in DD-PBE0 and HISS, and in none in r²SCAN or HSE06. With no bar set, H⁻'s filled level there (at the 50 or so sites where it stood out from the valence band) was on average 27% shallower in HSE06 than a measured state that grows with H but may be OH's, and 3 to 6% deeper in HISS and DD-PBE0. Five of hydrogen's harmonic wavenumbers in crystalline ZnO and In₂O₃ were 5.3% from measured ones in r²SCAN (root mean square, with the stretches' anharmonicity taken out), which just misses our bar of 5%. HSE06's gap of amorphous InGaZnO₄ is 21% under measured ones, and DD-PBE0's and HISS's are 8 to 9% over.", "cell": {"atoms": "In40 Al20 O90", "side_Å": 12.34, "film's_density_g/cm³": 5.73}, "site": "cell 6, site 135, an O that was chosen at random, apart from its cell's others", "cell's_gap_eV": {"r²SCAN": 1.68, "HSE06": 2.71, "DD-PBE0": 3.74, "HISS": 3.68, "HSE06, relaxed": 2.76}, "calculated_static_permittivity_in_the_correction": 13.7, "charges": [{"charge": "+1", "starting_structures": "59, of which 10 went to another place or bonding", "hydrogen_is": "a hydroxyl", "hydrogen": [{"nearest_O_Å": 0.969, "next_O_Å": 2.2, "between_those_O_Å": 2.81, "nearest_O's_metals": "In at 2.25 Å (6 O), In at 2.37 Å (6 O), In at 2.40 Å (6 O)", "Bader_charge_e": 0.56}], "from_the_chosen_site_Å": 3.38, "film's_change": {"furthest_move": "In by 0.42 Å", "bonds_broken": "1 In–O"}, "atoms_within_3.5_Å_xyz": "H 0.00 0.00 0.00; O 0.93 0.24 0.09; O -1.05 0.41 -1.89; In 0.35 1.97 -1.46; O -0.06 -2.36 -0.86; O -0.75 -0.57 2.35; In 1.07 0.65 2.30; In -0.96 -2.28 1.12; In 2.00 -1.87 -0.13; Al -2.62 0.26 -1.22; O -2.85 0.13 0.51; In 0.09 -1.07 -2.75; O -0.35 2.14 2.23; O -1.22 2.93 -0.46; In -2.19 1.17 2.23; O 1.04 -2.76 1.65; O 1.41 0.81 -3.01", "H's_wavenumbers_cm⁻¹": [3676, 922, 696], "formation_energy_eV": {"r²SCAN": -0.59, "HSE06": -0.5, "DD-PBE0": -0.08, "HISS": -0.19, "HSE06, relaxed": -0.44}, "of_which_the_images'_correction_in_r²SCAN_eV": 0.12, "to_add_for_a_free_energy_eV": {"for its H, against 0.05 bar of H₂": {"100 °C": 0.44, "250 °C": 0.57}}}, {"charge": "0", "searched_without": "any start from the hydroxyl beside trapped electrons, which with one electron may be a form too, and the lowest", "starting_structures": "2, of which 2 gave electrons to the conduction band", "no_form": "r²SCAN found none here, and the hybrids weren't tried."}, {"charge": "−1", "searched_as": "H⁻ on metal", "starting_structures": "45, of which 3 went to another place or bonding and 13 gave electrons to the conduction band", "hydrogen_is": "H on metal", "hydrogen": [{"nearest_O_Å": 2.25, "its_metals": "In at 1.74 Å (5 O)", "Bader_charge_e": -0.36}], "from_the_chosen_site_Å": 3.01, "film's_change": {"furthest_move": "O by 0.47 Å"}, "atoms_within_3.5_Å_xyz": "H 0.00 0.00 0.00; In 0.70 1.32 0.89; O 0.45 -2.01 0.91; O -0.69 2.33 -0.61; Al 1.83 -2.18 -0.23; Al -2.17 1.50 -1.10; O 1.70 -0.02 -2.48; In -1.20 -1.76 -2.22; O 1.39 0.16 2.75; O 0.54 -2.69 -1.51; O -2.15 0.18 -2.28; O -3.01 0.91 0.37; O 2.87 -1.13 0.75; O 2.64 1.78 -0.02; O -0.80 2.26 2.23; Al -0.62 -3.28 0.50; In 0.04 -1.72 2.95; O -1.96 -2.81 -0.53", "H's_wavenumbers_cm⁻¹": [1689, 756, 384], "highest_filled_Kohn–Sham_level_with_over_8%_on_H,_where_near_or_over_the_valence_edge_eV": {"r²SCAN": -1.0, "HSE06": -1.76, "DD-PBE0": -2.73, "HISS": -2.49, "HSE06, relaxed": -1.87}, "formation_energy_eV": {"r²SCAN": 1.4, "HSE06": 1.25, "DD-PBE0": 0.79, "HISS": 0.83, "HSE06, relaxed": 1.21}, "of_which_the_images'_correction_in_r²SCAN_eV": 0.11, "to_add_for_a_free_energy_eV": {"for its H, against 0.05 bar of H₂": {"100 °C": 0.28, "250 °C": 0.4}}}, {"charge": "−1", "searched_as": "a hydroxyl beside two trapped electrons", "starting_structures": "72, of which 37 gave electrons to the conduction band, 5 trapped their charge elsewhere in the film and 3 went to another place or bonding", "hydrogen_is": "a hydroxyl", "hydrogen": [{"nearest_O_Å": 1.009, "next_O_Å": 1.44, "between_those_O_Å": 2.44, "nearest_O's_metals": "Al at 1.82 Å (4 O), In at 2.16 Å (6 O)", "Bader_charge_e": 0.64}], "trapped_electrons": {"of_the_highest_filled_level": "In with 5 O has 23% (and gains 0.60 e), In with 4 O has 18% (and gains 0.48 e)", "closest_of_those_metals": "In–In at 2.85 Å, against 3.47 in the perfect film"}, "from_the_chosen_site_Å": 3.07, "film's_change": {"furthest_move": "O by 1.85 Å", "move_over_0.5_Å": "7 O, 2 Al and 1 In", "bonds_broken": "5 In–O and 3 Al–O", "bonds_made": "6 In–O and 1 Al–O"}, "atoms_within_3.5_Å_xyz": "H 0.00 0.00 0.00; O -0.54 0.78 0.35; O 0.58 -1.28 -0.31; Al -1.59 1.65 -0.85; Al -0.62 -2.36 0.26; In 0.78 2.40 0.89; Al 2.28 -1.38 -0.24; O -1.83 -2.08 -0.95; In -0.74 -1.13 -2.62; O 2.86 -0.09 0.71; In -0.08 -0.60 2.89; O -1.16 -2.11 1.92; O -1.83 0.77 -2.36; O 1.34 1.23 2.62; O -0.57 3.10 -0.75; O 1.62 0.89 -2.67", "H's_wavenumbers_cm⁻¹": [2773, 1190, 1070], "trapped_electrons'_Kohn–Sham_level_eV": {"r²SCAN": -0.34, "HSE06": -0.86, "DD-PBE0": -1.75, "HISS": -1.35, "HSE06, relaxed": -0.99}, "formation_energy_eV": {"r²SCAN": 1.0, "HSE06": 0.79, "DD-PBE0": 0.37, "HISS": 0.55, "HSE06, relaxed": 0.74}, "of_which_the_images'_correction_in_r²SCAN_eV": 0.05, "relaxed_at_+1,_in_r²SCAN_at_the_lower_cutoff": {"over_the_form_given_at_+1_eV": 1.14, "film's_furthest_atom_from_its_first_place_Å": 1.88}}], "level_(+1/−1)_from_the_conduction_edge_eV": {"r²SCAN": 0.79, "HSE06": 0.64, "DD-PBE0": 0.23, "HISS": 0.37, "HSE06, relaxed": 0.59}, "that_level_with_each_form_at_−1_eV": {"searched as H⁻ on metal": {"r²SCAN": 0.99, "HSE06": 0.87, "DD-PBE0": 0.44, "HISS": 0.51, "HSE06, relaxed": 0.82}, "searched as a hydroxyl beside two trapped electrons": {"r²SCAN": 0.79, "HSE06": 0.64, "DD-PBE0": 0.23, "HISS": 0.37, "HSE06, relaxed": 0.59}}, "stable_charge_at_the_conduction_edge,_before_any_hop": {"r²SCAN": "+1", "HSE06": "+1", "DD-PBE0": "+1", "HISS": "+1", "HSE06, relaxed": "+1"}, "those_methods_agree_on_it": true, "repeats": [{"method": "Exact exchange with RPA correlation in our DFT code, on r²SCAN's orbitals, with a screening cutoff of 200 eV and at the same k-point and structures. The program warns of so coarse a mesh, but in one InGaZnO₄ cell a 2×2×2 one moved a level and two barriers by under 0.01 eV (about 1% of a barrier). The gap and the edge are G₀W₀'s, on r²SCAN, with a 2×2×2 mesh and a screening cutoff of 100 eV, and the images' correction is r²SCAN's.", "cell's_gap_eV": 3.05, "level_(+1/−1)_with_the_first_form_at_−1,_from_the_conduction_edge_eV": 0.36}], "notes": ["In the second form at −1, a start whose charge was trapped further off, and so doesn't count as this defect's, lay 0.5 eV lower in the search.", "In the second form at −1, the film doesn't go back once the defect is undone, but in r²SCAN stays 1.66 eV over where it began."], "note_on_the_runs": "A run of rough relaxations has up to four, with the time of all and the steps of the longest.", "run_times": ["rough r²SCAN relaxations of a search, in our DFT code, 53 runs (150 to 151 atoms): 47 to 1,037 s each on 4 vCPUs (AMD EPYC, AMD EPYC 9755, Intel Xeon).", "relaxations with a learned potential, and not DFT, 2 runs (151 atoms): 6 to 10 s each on one shared H100.", "r²SCAN relaxation and single point, in our DFT code, 5 runs (150 to 151 atoms): 155 to 237 s each on 8 vCPUs (AMD EPYC, AMD EPYC 9755).", "single points in HSE06, DD-PBE0, HISS, with the search for lower states, in our DFT code, 3 runs (150 to 151 atoms): 34 to 46 s each on one H100.", "HSE06 relaxation and single point, in our DFT code, 3 runs (150 to 151 atoms): 19 to 35 s each on one H100.", "r²SCAN force constants by finite differences, in our DFT code, 3 runs (151 atoms): 199 to 417 s each on 8 vCPUs (AMD EPYC 9755).", "the molecule H₂ in each method, in our DFT code (2 atoms): 43 s on one H200.", "single points in HSE06, DD-PBE0, HISS, with the search for lower states, in our DFT code (151 atoms): 1,070 s on 16 vCPUs (AMD EPYC 9755).", "HSE06 relaxation and single point, in our DFT code (151 atoms): 624 s on 16 vCPUs (Intel Xeon 6975P-C).", "single point with r²SCAN, then GW, in our DFT code (150 atoms): 39 s on one H100.", "single point with r²SCAN, then the RPA, in our DFT code, 2 runs (151 atoms): 67 to 68 s each on one H100.", "single points in r²SCAN, HSE06, DD-PBE0, HISS, with the search for lower states, in our DFT code (150 atoms): 85 s on one H100.", "single points in HSE06, with the search for lower states, in our DFT code (150 atoms): 27 s on one H100."]}